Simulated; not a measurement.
{"formula": "AgMnCrCl6", "space_group": "P-31c", "property": "refractive index and optical absorption", "method": {"name": "r²SCAN+U by independent particles, moved to HSE06's gap, without excitons, local fields, phonons or spin–orbit coupling", "program": "dft", "known_error": "We have no test on magnets, and in our tests on 54 other crystals with direct gaps over 1.2 eV, it missed the refractive index measured below the gap by 3% on average."}, "notes": ["In a magnet one shift for all transitions is crude, and those within an ion's own shell, which colour many such crystals, are missing.", "The onsets share the error of HSE06's gap. In our tests on 44 magnetic insulators of 3d metals, HSE06 missed the measured gap, mostly an edge of absorption, by 0.7 eV on average, and was usually too wide.", "Coordinates of k are in the reciprocal axes of the conventional cell.", "The remaining notes are on the crystal's structure and ground state.", "In our tests on five chlorides and bromides, the gap in r²SCAN with a U was up to 1.5 eV too narrow.", "r²SCAN+U can choose the wrong magnetic order, or give one to a crystal that really has none."], "caution": "The crystal's structure or ground state is in some doubt; see the notes after the results.", "values": {"refractive_index_at_long_wavelengths": 1.97, "electronic_permittivity": 3.89, "refractive_index_at_589_nm": 2.06, "refractive_index_at_589_nm_by_polarisation": {"across c": 2.06, "along c": 2.05}, "birefringence_at_long_wavelengths": 0.011, "birefringence_at_589_nm": 0.007, "abbe_number": 12, "onset_of_direct_absorption_at_1_per_μm_eV": 2.94, "onset_above_band_gap_eV": 0.14, "onset_of_direct_absorption_at_10_per_μm_eV": 3.13, "direct_absorption_at_589_nm_per_μm": 0, "efficiency_of_an_ideal_solar_cell_0.5_μm_thick_by_direct_absorption_percent": 5.2}, "structure": {"cell": {"a": 6.308, "c": 11.823}, "sites": [["Ag", "2b", 0, 0, 0], ["Mn", "2c", "1/3", "2/3", 0.25], ["Cr", "2d", "2/3", "1/3", 0.25], ["Cl", "12i", 0.0202, 0.3669, 0.6343]], "relaxed_in": "r²SCAN+U (U = 1.7 eV on Mn and 1 eV on Cr)", "starting_structure": "a calculated one from the Alexandria database"}, "ground_state": {"method": "r²SCAN+U", "program": "dft", "energy_above_hull_meV_per_atom": 9, "magnetic_order": "ferromagnetic", "kind_of_order_is_decided_in_this_method": false}, "notes_on_the_results": {"notes": ["Every transition is moved up by 1.07 eV, which makes the least direct gap 2.88 eV, as in HSE06. The band gap in HSE06 is 2.80 eV, and without phonons nothing is absorbed between the two.", "The transition across r²SCAN+U's least direct gap, at a point near k = (0.49, −0.23, 0.42), is forbidden or nearly so: its Kane energy 2|p|²/m is under 0.01 eV. The first transition at that point whose mean Kane energy is 1 eV or more lies 2.92 eV higher.", "The polarisations' onsets lie close together: their spread, from where one reaches 1 per μm to where all do, is 0.02 eV.", "Up to 10 eV, the mean ε₂, smoothed by 0.1 eV, has peaks of 1.5 at 3.3 eV, 2.1 at 5.0 eV, 3.1 at 6.7 eV and 3.0 at 8.7 eV.", "Sunlight (AM1.5G) offers 3.1 mA/cm² above the band gap of 2.80 eV, of which a film 500 nm thick on a mirror, with no reflection at its front, absorbs 2.3 by direct transitions. With only the radiative loss of a perfect absorber with that gap, a film's efficiency would be 5.2%.", "The remaining notes are on the crystal's structure and ground state.", "The magnetic order is undecided, since the lowest states are too close to rank with confidence.", "The gap depends on the order: in r²SCAN+U and on the same k-points, another state, with opposed spins and no net moment, has a gap that is 0.16 eV wider."]}, "run_times": {"this_property": ["HSE06 single point with band energies (18 atoms, 32 k-points, bands at 4 k-points, spin-polarised): 48 s on 16 vCPUs (AMD EPYC).", "r²SCAN+U single point with independent-particle optics (18 atoms, 192 k-points, 194 bands, k·p interpolation between the k-points, spin-polarised): 2.6 min on 16 vCPUs (Intel Xeon).", "r²SCAN+U single point with independent-particle optics (18 atoms, 192 k-points, 1 k-point for the optics, 51 empty bands, spin-polarised): 83 s on 16 vCPUs (Intel Xeon).", "Together these used 77 vCPU-minutes."]}}